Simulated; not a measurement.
{"formula": "Mn2InCr3Se8", "space_group": "R-3m", "property": "surface energy and band edges", "of": {"face": "(0 1 -1 2)", "terminations": ["Se, with Cr2Se2 at 0.12 Å beneath it as cut", "Mn, with 2 Se at 1.22 Å beneath it as cut"]}, "method": {"name": "r²SCAN on a slab", "program": "dft"}, "notes": ["Those differ slightly, which adds to the error of any difference between the runs, and can by itself fail a check.", "The cut breaks 5.1 Cr–Se (2.56 to 2.59 Å), 3.4 Mn–Se (2.51 to 2.55 Å) and 1.7 In–Se (2.71 Å) bonds per nm², for the two new faces together.", "The slab's two sides differ, so its energy and stress are their means, and any pair of numbers is in the order of the terminations.", "The slab is bare and stoichiometric. A learned potential (PET-OMat) chose its cut.", "The remaining notes are on the crystal's structure and ground state.", "r²SCAN can choose the wrong magnetic order, or give one to a crystal that really has none."], "caution": "Some of these results are doubtful; see the notes after them.", "structure": {"cell": {"a": 7.613, "c": 18.903}, "sites": [["Mn", "6c", 0, 0, 0.3738], ["In", "3a", 0, 0, 0], ["Cr", "9d", 0.5, 0, 0.5], ["Se", "6c", 0, 0, 0.239], ["Se", "18h", 0.1578, 0.8422, 0.0922]], "relaxed_in": "r²SCAN", "starting_structure": "a calculated one, made by putting other elements into a structure from the Materials Project or the Crystallography Open Database and relaxing it with the learned potential PET-OMat", "slab": {"atoms": 42, "thickness_A": 16.2, "surface_cell": {"a": 7.61, "b": 7.68, "gamma": 90.0}}}, "values": {"mean_surface_energy_J_per_m2": null, "ionisation_energy_eV": null, "electron_affinity_eV": null}, "ground_state": {"method": "r²SCAN", "program": "dft", "energy_above_hull_meV_per_atom": 19, "magnetic_order": "ferromagnetic"}, "notes_on_the_results": {"notes": ["As cut, the slab has an electric field inside, from a polar cut or from charge that passes between its sides, and it wasn't relaxed. Another termination of this face needn't have one. Such a field tilts a slab's levels, and makes its energy depend on its thickness. So its figures are unreliable, and none is given as a value.", "The remaining notes are on the crystal's structure and ground state.", "The gap depends on the magnetic order: on the k-points of the final runs in r²SCAN, an order with opposed spins at +2.7 meV per Mn or Cr atom has a gap about 0.5 eV wider than the given order's.", "Without a U, the gap in r²SCAN of a compound with moments on an open d shell can be several times too narrow."], "on_the_method": {"known_error": "None applies, since it gives no value."}}, "run_times": {"this_property": ["The learned potential PET-OMat, first guess at the structure, which DFT may not use (14 atoms): 11 s on 4 vCPUs (AMD EPYC).", "The learned potential PET-OMat, screening and relaxations of candidate slabs, 4 runs (at most 96 atoms): from 68 s (1 face) to 5.7 min (13 faces) on 16 vCPUs, summing to 10 min.", "r²SCAN relaxation in a fixed cell, 6 runs (spin-polarised, cell with vacuum): from 95 s (56 atoms, 6 k-points, 9 steps) to 8.9 min (84 atoms, 15 k-points, 5 steps) on 16 vCPUs, summing to 32 min.", "r²SCAN relaxation in a fixed cell, 2 runs (56 atoms, spin-polarised, cell with vacuum): 10 s (15 k-points, 5 steps) and 10 s (9 k-points, 6 steps) on one H100 GPU.", "r²SCAN single point, 3 runs (spin-polarised): from 8 s (14 atoms, 768 k-points) to 15 s (56 atoms, 64 k-points, cell with vacuum) on one H100 GPU, summing to 33 s.", "r²SCAN single point, 16 runs (spin-polarised): from 24 s (14 atoms, 176 k-points) to 24 min (84 atoms, 64 k-points, cell with vacuum) on 16 vCPUs, summing to 86 min.", "r²SCAN single point, 2 runs (14 atoms, spin-polarised): 93 s (128 k-points) and 1.8 min (112 k-points) on 4 vCPUs (Intel Xeon).", "HSE06 single point with band energies (14 atoms, 3×3×3 k-mesh, bands at 5 k-points, spin-polarised): 50 s on 16 vCPUs (AMD EPYC).", "PBEsol+U single point, 6 runs (14 atoms, 2×2×2 k-mesh, spin-polarised): 6 to 21 s each on 4 vCPUs, summing to 67 s.", "PBEsol+U search for the lowest filling of the orbitals (14 atoms, 2×2×2 k-mesh, spin-polarised, light settings): 4.4 min on 4 vCPUs (Intel Xeon 6975P-C).", "HSE06 single point with band energies (14 atoms, 3×3×3 k-mesh, bands at 5 k-points, spin-polarised): 2.7 min on 16 vCPUs (AMD EPYC).", "r²SCAN single point with band energies, 2 runs (14 atoms, bands at 1 k-point, spin-polarised): 20 s (3×3×3 k-mesh) and 43 s (4×4×4 k-mesh) on 4 vCPUs (Intel Xeon).", "r²SCAN single point with band energies (112 atoms, 8 k-points, bands at 10 k-points, spin-polarised, cell with vacuum): 16 min on 16 vCPUs (Intel Xeon).", "HSE06 single point, 2 runs (spin-polarised, cell with vacuum): 17 min (56 atoms, 6 k-points) and 19 min (70 atoms, 3 k-points) on 16 vCPUs.", "HSE06 single point (56 atoms, 9 k-points, spin-polarised, cell with vacuum): 16 min on 32 vCPUs (Intel Xeon).", "Together these used 58 vCPU-hours and 53 s of an H100.", "These runs were for 5 cuts of its faces together."]}}